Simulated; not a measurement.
{"formula": "VFeAs2", "space_group": "Pmc2_1", "property": "orbital make-up of the electronic states", "method": {"name": "r²SCAN, with Löwdin's projections of the states", "program": "our DFT code", "known_error": "In our tests on 61 crystals, our DFT code and VASP agreed within 0.05 eV on a centre and 1 point on a share nine times in ten, but another choice of orbitals often changes a share by 10 to 60% of itself, and typically moves a centre by 0.1 eV, or by 0.3 for an early metal's d and 0.7 for a metal's p."}, "notes": ["Our DFT code projects the states on free atoms' orbitals, made orthogonal by Löwdin's method, and our own script averages over energy, so counts and shares are approximate.", "A shell's centre is the mean energy of the middle 80% of its filled states, over all its element's atoms, and its marks are the means around their 10% and 90% points. Its count includes its share of the bonds, so a formally empty shell has one too.", "Energies are from the Fermi level, and states are counted down to −12 eV, or −17 for V 3d, As 4s and As 4p. A shell may have gaps between its marks, so its centre is a mean and needn't be a level. Weight in a distant band can pull a mark far out, and the centre too.", "Densities of states are of both spins, and are converged to about 5%, except beside narrow peaks and in dips. Those at the Fermi level are averaged over about 0.1 eV, so beside a steep edge they take in its tail.", "The rest of the states lies in shells that aren't named, such as most elements' outer s, or in no orbital, as between the atoms. Most metals' empty p shells aren't projected on, so their neighbours' counts and shares take in part of that weight.", "The remaining notes are on the crystal's structure and ground state.", "r²SCAN puts the magnetic metals Cr, Fe and Co too low in energy beside many of their compounds, so one that has been made can seem unstable, most of all where that element is among its competing phases.", "r²SCAN can give a metal moments that are too large, or that the real one lacks, and can choose the wrong order."], "structure": {"cell": {"a": 3.41, "b": 6.166, "c": 5.899}, "sites": [["V", "2a", 0, 0.039, 0], ["Fe", "2b", 0.5, 0.4557, 0.0056], ["As", "2a", 0, 0.3349, 0.2879], ["As", "2b", 0.5, 0.1741, 0.7217]], "relaxed_in": "r²SCAN", "starting_structure": "a calculated one from the Materials Project"}, "values": {"filled_shells": {"V 3d": {"electrons_per_atom": 4.0, "centre_eV": -1.97, "lower_mark_eV": -5.3, "upper_mark_eV": -0.4}, "Fe 3d": {"electrons_per_atom": 6.7, "centre_eV": -2.83, "lower_mark_eV": -4.8, "upper_mark_eV": -0.6}, "As 4s": {"electrons_per_atom": 1.7, "centre_eV": -11.6, "lower_mark_eV": -12.9, "upper_mark_eV": -8.2}, "As 4p": {"electrons_per_atom": 3.8, "centre_eV": -3.81, "lower_mark_eV": -6.0, "upper_mark_eV": -1.5}}, "states_at_the_fermi_level_per_eV_per_atom": null, "mean_states_per_eV_per_atom_in_ranges_from_the_fermi_level": {"−1.5 to 0 eV": 0.73, "−0.3 to 0 eV": 0.69, "0 to 0.3 eV": 0.24, "0 to 1.5 eV": 0.72}, "shares_at_the_fermi_level_percent": {"V 3d": 41, "Fe 3d": 40, "As 4p": 14, "As 4s": 2, "the rest": 3}, "states_at_the_fermi_level_per_eV_per_atom_of_its_element": null}, "ground_state": {"method": "r²SCAN", "program": "our DFT code", "energy_above_hull_meV_per_atom": 37, "magnetic_order": "antiferromagnetic"}, "notes_on_the_results": {"notes": ["No value is given for the states at the Fermi level, since the states vary too steeply with energy there for an average to describe them.", "Within 1.5 eV of the Fermi level the density of states, per eV and atom and averaged over about 0.1 eV, is highest (1.12) at +0.95 eV. Within 1.5 eV of the Fermi level it is lowest (0.24) at +0.15 eV."]}, "run_times": {"this_property": ["Our DFT code, r²SCAN single point with density of states (16 atoms, 180 k-points, 1,254-point k-mesh for the density of states, spin-polarised): 6.5 min on 16 vCPUs (Intel Xeon)."]}}